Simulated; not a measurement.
{"formula": "K3YbSi2O7", "space_group": "P6_3/mcm", "property": "orbital make-up of the electronic states", "method": {"name": "r²SCAN, with Löwdin's projections of the states", "program": "our DFT code", "known_error": "In our tests on 61 crystals, our DFT code and VASP agreed within 0.05 eV on a centre and 1 point on a share nine times in ten, but another choice of orbitals often changes a share by 10 to 60% of itself, and typically moves a centre by 0.1 eV, or by 0.3 for an early metal's d and 0.7 for a metal's p."}, "notes": ["Our DFT code projects the states on free atoms' orbitals, made orthogonal by Löwdin's method, and our own script averages over energy, so counts and shares are approximate.", "The values leave out spin–orbit coupling.", "The remaining notes are on the crystal's structure and ground state.", "r²SCAN binds trivalent Yb too weakly, by about 0.6 eV for each Yb atom beyond its usual error, and divalent YbCl₂ by 0.4, in our tests against measurement. It also puts Yb's filled 4f levels too high, which narrows the gap of a compound of divalent Yb or closes it.", "Beside the open 4f shell of trivalent Ce, Eu or Yb, the gap in r²SCAN usually opens at the 4f levels, and was 4 to 8 times too narrow in our tests on five oxides.", "With spin–orbit coupling a gap in r²SCAN is usually too narrow, so it needn't be nearer the real one than the gap without.", "r²SCAN can choose the wrong magnetic order, or give one to a crystal that really has none."], "caution": "The crystal's structure or ground state is in some doubt; see the notes after the results.", "structure": {"cell": {"a": 9.793, "c": 14.242}, "sites": [["K", "2b", 0, 0, 0], ["K", "4c", "1/3", "2/3", 0.25], ["K", "12k", 0.3322, 0, 0.0912], ["Yb", "2a", 0, 0, 0.25], ["Yb", "4d", "1/3", "2/3", 0], ["Si", "12k", 0.3421, 0, 0.6424], ["O", "6g", 0.5902, 0, 0.25], ["O", "12k", 0.1768, 0, 0.6484], ["O", "24l", 0.1563, 0.4782, 0.5908]], "relaxed_in": "r²SCAN", "starting_structure": "a measured one from the Crystallography Open Database"}, "values": {"filled_shells": null, "shares_of_the_band_edges_percent": null}, "ground_state": {"method": "r²SCAN", "program": "our DFT code", "energy_above_hull_meV_per_atom": 0, "magnetic_order": "antiferromagnetic", "kind_of_order_is_decided_in_this_method": false}, "notes_on_the_results": {"notes": ["A run for this analysis departs from the ground state's: the gap between the same k-points is 0.43 eV in place of 0.74. So one of the two isn't converged, or they are in different states. For that reason its figures, which follow, don't count as the crystal's values. Filled states per atom, of the shells that this analysis covers, with their centre, and in brackets their mean energies around the 10% and the 90% mark: K 3p, 6.0 electrons at −12.28 eV (−12.52 to −12.15); Yb 5d, 1.2 electrons at −2.94 eV (−4.92 to −1.39); Yb 4f, 13.0 electrons at −1.28 eV (−2.57 to −0.19); Si 3p, 0.9 electrons at −4.08 eV (−5.87 to −2.00); O 2p, 5.1 electrons at −2.50 eV (−5.20 to −0.79). Energies are from the valence-band top, and states are counted down to −12 eV, or −17 for K 3p. A shell may have gaps between its marks, and a little weight in a distant band can pull either one far out. The d shell of Yb is wide enough to take in part of its neighbours' states, so its count can be too high. The highest energy at which K 3p holds most of the states is −12.06 eV, and the next band begins 4.35 eV above that.", "A run for this analysis departs from the ground state's: the gap between the same k-points is 0.43 eV in place of 0.74. So one of the two isn't converged, or they are in different states. For that reason its figures, which follow, don't count as the crystal's values. States within 0.3 eV of the valence-band top: 87% Yb 4f and 12% O 2p. The highest filled state itself is 76% Yb 4f and 23% O 2p. States within 0.3 eV of the conduction-band bottom: 93% Yb 4f and 6% O 2p. The lowest empty state itself is 94% Yb 4f and 5% O 2p. The analysis covers only Yb 5d, Yb 4f, Si 3p and O 2p, so any other shell, such as the s of K and Yb, counts among the other orbitals, however large its part.", "The remaining notes are on the crystal's structure and ground state.", "The magnetic order is undecided, since the states that were compared may fill their orbitals differently.", "The ground state's band edges weren't searched for again with spin–orbit coupling, so its gap with that may be too wide."]}, "run_times": {"this_property": ["Our DFT code, r²SCAN single point with density of states (156 atoms, 3×3×3 k-mesh, 96-point k-mesh for the density of states, spin-polarised): 3.3 h on 16 vCPUs (Intel Xeon).", "Our DFT code, r²SCAN single point with density of states (156 atoms, 45 k-points, 96-point k-mesh for the density of states, spin-polarised): 2.0 h on 32 vCPUs (Intel Xeon).", "Our DFT code, r²SCAN single point with density of states, with its SCF unconverged (156 atoms, 45 k-points, 96-point k-mesh for the density of states, spin-polarised): 77 min on 32 vCPUs (Intel Xeon).", "Our DFT code, r²SCAN single point with density of states, out of memory (156 atoms, 45 k-points, 96-point k-mesh for the density of states, spin-polarised): 5 s on 32 vCPUs (Intel Xeon).", "Together these used 158 vCPU-hours."]}}